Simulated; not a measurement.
{"formula": "YO(OH)", "space_group": "P2_1/m", "property": "Seebeck coefficient against doping and temperature", "of": {"carriers": "holes"}, "method": {"name": "Boltzmann equation at a constant relaxation time, on r²SCAN's bands with spin–orbit coupling", "program": "The DFT code and BoltzTraP2 26.3.1", "known_error": "In our only tests with gaps over 1 eV in r²SCAN, on three oxides and TiCoSb, whose gaps reach 2.2 eV, it fell short of all 14 measured coefficients, typically by a third."}, "notes": ["BoltzTraP2 interpolated the bands from 256 k-points that symmetry leaves distinct, and misses further points near the edges by about 1 meV.", "Each mass is that of one parabolic band with as many holes and the same conductivity or Seebeck coefficient.", "While one sign of carrier conducts, the coefficient depends on how the relaxation time changes with energy, and not on its length. The second set of values has scattering in proportion to the density of states, which in doped crystals missed measurements by more, nearly always falling short, and sometimes had the wrong sign.", "Doping only moves the Fermi level in the static crystal's bands, which is crude at 10²¹ per cm³. Phonon drag and polarons are left out, and whether the crystal can be so doped or so heated isn't calculated.", "The remaining notes are on the crystal's structure and ground state.", "The gap in r²SCAN is typically 20 to 30% too narrow, by our tests."], "caution": "Some of these results are doubtful; see the notes after them.", "values": {"net_doping_per_cm3": [1e+18, 1e+19, 1e+20, 1e+21], "seebeck_coefficient_microvolt_per_K": {"300 K": [607, 410, 218, 61], "600 K": [692, 494, 298, 124], "900 K": [755, 557, 361, 182]}, "seebeck_coefficient_with_scattering_by_density_of_states_microvolt_per_K": {"300 K": [552, 356, 173, 38], "600 K": [643, 445, 250, 72], "900 K": [691, 492, 295, 107]}, "seebeck_coefficient_by_axis_microvolt_per_K": {"best conducting": {"300 K": [610, 412, 221, 64], "600 K": [700, 502, 306, 136], "900 K": [768, 569, 373, 195]}, "second": {"300 K": [608, 411, 219, 56], "600 K": [684, 486, 289, 103], "900 K": [731, 533, 335, 148]}, "third": {"300 K": [563, 365, 170, 28], "600 K": [654, 457, 264, 145], "900 K": [802, 604, 414, 287]}}, "conductivity_over_relaxation_time_1e18_per_ohm_m_s": {"300 K": [0.017, 0.17, 1.6, 14], "600 K": [0.015, 0.15, 1.5, 13], "900 K": [0.013, 0.13, 1.3, 11]}, "conductivity_over_relaxation_time_by_axis_1e18_per_ohm_m_s": {"best conducting": {"300 K": [0.029, 0.29, 2.8, 25], "600 K": [0.026, 0.26, 2.6, 24], "900 K": [0.024, 0.24, 2.4, 22]}, "second": {"300 K": [0.019, 0.19, 1.9, 16], "600 K": [0.017, 0.17, 1.7, 14], "900 K": [0.013, 0.13, 1.3, 11]}, "third": {"300 K": [0.0018, 0.018, 0.16, 0.62], "600 K": [0.0011, 0.011, 0.1, 0.66], "900 K": [0.00092, 0.0092, 0.09, 0.83]}}, "fermi_level_below_the_valence_band_top_eV": {"300 K": [-0.12, -0.06, 0.01, 0.14], "600 K": [-0.29, -0.17, -0.05, 0.12], "900 K": [-0.49, -0.32, -0.13, 0.08]}, "conductivity_mass_in_electron_masses": {"300 K": [1.7, 1.7, 1.7, 2.0], "600 K": [1.9, 1.9, 1.9, 2.2], "900 K": [2.2, 2.2, 2.2, 2.5]}, "seebeck_mass_in_electron_masses": {"300 K": [2.4, 2.4, 2.4, 2.1], "600 K": [2.3, 2.3, 2.3, 2.4], "900 K": [2.5, 2.5, 2.6, 2.7]}, "highest_power_factor_over_relaxation_time_1e10_W_per_m_K2_s": {"300 K": 8.8, "600 K": 20, "900 K": 37}, "doping_at_that_power_factor_per_cm3": {"300 K": 2e+20, "600 K": 6e+20, "900 K": 1e+21}, "seebeck_coefficient_at_that_power_factor_microvolt_per_K": {"300 K": 151, "600 K": 154, "900 K": 182}, "gap_of_these_bands_eV": 4.78}, "structure": {"cell": {"a": 4.302, "b": 3.639, "c": 5.965, "beta": 108.96}, "sites": [["Y", "2e", 0.1681, 0.25, 0.3111], ["O", "2e", 0.734, 0.25, 0.4493], ["O", "2e", 0.7497, 0.25, 0.9381], ["H", "2e", 0.5198, 0.25, 0.9219]], "relaxed_in": "r²SCAN", "starting_structure": "a calculated one from the Materials Project"}, "ground_state": {"method": "r²SCAN", "program": "dft", "energy_above_hull_meV_per_atom": 0, "magnetic_order": "none"}, "notes_on_the_results": {"notes": ["The bands have a gap of 4.78 eV, against a gap of 4.78 eV without spin–orbit coupling.", "Within 0.3 eV of their top, the valence bands have maxima at the zone-boundary point k = (0, 0, 0.5) (one valley). Here k is in the reciprocal axes of the conventional cell. Valleys with a barrier of under 15 meV between them count as one.", "The values without an axis are for grains of all orientations side by side. In so low a symmetry the axes are the conductivity's principal ones, which are found anew at each doping and temperature. It can conduct under 5% as well along the third as it does at best, so the coefficient there is of little use.", "The highest power factor is sought among the dopings of 10¹⁷ to 10²¹ per cm³ that give the coefficient the carriers' own sign, and leave the Fermi level within 0.5 eV of the gap. At 900 K it is still rising at one of those limits.", "The remaining notes are on the crystal's structure and ground state.", "Learned potentials relaxed some other structures of this formula and put them higher, and DFT didn't calculate them, so one may still be lower."]}, "run_times": {"this_property": ["r²SCAN+SOC single point with band energies, 3 runs (8 atoms, 96 k-points): from 6 s (bands at 22 k-points) to 8 s (bands at 135 k-points) on 16 vCPUs (AMD EPYC), summing to 22 s.", "BoltzTraP2, band interpolation and Boltzmann transport (8 atoms, 6 bands, 256 irreducible k-points): 12 s on 4 vCPUs (Intel Xeon).", "BoltzTraP2, band interpolation and search for valleys (8 atoms, 6 bands, 256 irreducible k-points): 6 s on 4 vCPUs (Intel Xeon).", "Together these used 7.1 vCPU-minutes."]}}